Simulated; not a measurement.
{"material": "amorphous Ge₂₅Ga₁₉Se₄₆Te₁₀", "family": "infrared chalcogenide glasses", "design": {"base": "Se", "second": "Te", "second_percent": 10, "third": "Ge", "third_percent": 25, "fourth": "Ga", "fourth_percent": 19}, "nominal_atomic_percent": {"Ga": 19.0, "Ge": 25.0, "Se": 46.0, "Te": 10.0}, "method": "A learned potential (a NEP) cooled 6 melts of about 100 atoms (starting temperature 1200 K) at 0.7 K/ps, under 0.3 GPa, and another, PET-MAD, annealed them. r²SCAN+rVV10 then relaxed each glass's atoms and volume at 0 K. The melts were cooled under a load, which was chosen to bring six trial glasses near their measured densities. So fast a quench leaves more disorder than a real glass has, and the composition may really crystallise or unmix. VASP then calculated the cells in r²SCAN+rVV10 at one k-point, without spin. A cell counts as relaxed if no force is over 0.15 eV/Å. A learned potential proposes how the ions follow a strain or a field, and directions in which it slides are pinned. That can leave one cell's modulus a fifth too high. The moduli are Voigt's averages, an upper bound. Neighbours are counted within 0.4 Å of the sum of their covalent radii but not across four-membered rings, and their means are over the atoms. The mean bond length averages each kind of bond's median. The formation energy is from the elements' crystals and molecules, whose runs had their own cutoff and k-meshes, with no correction. The electrons' responses are plain r²SCAN's. The spectrum is of independent electrons on a finer mesh, with the empty bands raised by HSE06's shift. Tauc's line is fitted where α is 100,000 to 400,000 per cm. The index is at 1550 nm, from that spectrum alone. The index leaves out the defects' absorption, below the Tauc gap or under 0.25 eV in r²SCAN. A nearly gapless cell's index can be a fifth from the others'.", "check_against_measurements": {"summary": "Against measurements on chalcogenide films and glasses, this method's mean error, and its root-mean-square error in a change, were: density 3% low and 4% (32 cases, and 1 with no value); Young's modulus 14% low and 20% (32 cases); index 7% high and 11% (18 cases); dielectric constant κ 4% high and 24% (8 cases, and 2 with no value); Tauc gap 22% low and 29% (27 cases). Over amorphous materials of all sorts, they were 1% high and 2% for 50 bond lengths, and 1% high and 13% for 53 coordination numbers. Between like materials the Tauc gap did no better than predicting no change. There were too few cases to judge dielectric constant κ. No formation energy or thermal conductivity was compared.", "properties": {"density": {"bar": "met", "least_change_taken_as_resolved": "10%"}, "Young's modulus": {"bar": "missed, with an error in a change of 20%, against a bar of 13% and 44% for predicting no change", "least_change_taken_as_resolved": "22%"}, "refractive index": {"bar": "missed, with an error in a change of 11%, against a bar of 3.5% and 22% for predicting no change", "least_change_taken_as_resolved": "13%"}, "mean bond length": {"bar": "missed, with an error in a change of 2.7% among films, against a bar of 2% and 22% for predicting no change", "least_change_taken_as_resolved": "4%"}, "mean coordination number": {"bar": "missed, with an error in a change of 13% (15% among films), against a bar of 10% and 69% for predicting no change", "least_change_taken_as_resolved": "17%"}}, "failed": {"Tauc gap, between like materials": "an error in a change of 29%, against a bar of 9% and 24% for predicting no change"}}, "remarks": ["Tauc's line is fitted to the cells' mean r²SCAN spectrum of independent electrons, raised by that much, where α is 100,000 to 400,000 cm⁻¹."], "caution": "Some of these results are doubtful; see the notes after them.", "density_g_per_cm3": {"mean": 4.871, "standard_error": 0.036, "cells": 6}, "youngs_modulus_gpa": {"mean": 30.845, "standard_error": 1.292, "cells": 6}, "refractive_index": {"mean": 3.081, "standard_error": 0.049, "cells": 4}, "static_dielectric_constant": {"mean": 15.89, "standard_error": 0.666, "cells": 4}, "tauc_gap_ev": {"mean": 1.149, "standard_error": 0.05, "cells": 4}, "mean_coordination": {"mean": 3.073, "standard_error": 0.019, "cells": 6}, "mean_bond_length_angstrom": {"mean": 2.523, "standard_error": 0.003, "cells": 6}, "formation_energy_ev_per_atom": {"mean": -0.31, "standard_error": 0.002, "cells": 6}, "reuss_lower_bound_on_youngs_modulus_gpa": 28.461, "neighbours": {"Ga": {"Ge": {"number": 0.061, "median_distance_angstrom": 2.491}, "Se": {"number": 3.421, "median_distance_angstrom": 2.444}, "Te": {"number": 0.526, "median_distance_angstrom": 2.621}}, "Ge": {"Ga": {"number": 0.047, "median_distance_angstrom": 2.491}, "Ge": {"number": 0.52, "median_distance_angstrom": 2.594}, "Se": {"number": 2.193, "median_distance_angstrom": 2.528}, "Te": {"number": 0.647, "median_distance_angstrom": 2.739}}, "Se": {"Ga": {"number": 1.413, "median_distance_angstrom": 2.444}, "Ge": {"number": 1.192, "median_distance_angstrom": 2.528}}, "Te": {"Ga": {"number": 1.0, "median_distance_angstrom": 2.621}, "Ge": {"number": 1.617, "median_distance_angstrom": 2.739}}}, "spectrum": {"note": "Near and below the gap it includes the defect states that so fast a quench leaves.", "photon_energy_ev": [0.1, 0.6, 1.1, 1.6, 2.1, 2.6, 3.1, 3.6, 4.1], "epsilon_2": [0.0, 0.344, 0.482, 2.059, 4.082, 5.882, 7.751, 9.341, 10.302]}, "notes_on_the_results": {"remarks": ["Cell 4's response to a field is kept, but is doubtful. Its gap in r²SCAN is under 0.25 eV on the spectrum's finer mesh, and defect levels often inflate such a cell's ε∞, which here is 9.3.", "Where a cell's gap on that mesh is over 0.25 eV, ε∞ is 9.6, 8.5, 8.6.", "HSE06's highest filled and lowest empty levels at Γ, which may be a defect's, lie 1.18, 1.16, 1.22, 0.54 eV apart in the cells. It puts the six levels on each side of the gap 0.41 eV further apart, on average, than r²SCAN does.", "The cells' own indices are 3.219, 2.995, 3.051, 3.057, and those cells' mean density is 4.841 g/cm³."]}, "run_times": ["melt and quench on a learned NEP in LAMMPS, and an anneal on PET-MAD-S 1.6, 6 runs (96 to 104 atoms): 964 to 1,099 s each on 4 vCPUs (AMD EPYC).", "r²SCAN+rVV10 relaxation in VASP, 6 runs (96 to 104 atoms): 413 to 1,476 s each on 16 vCPUs (AMD EPYC, Intel Xeon).", "r²SCAN response to a field in VASP, 4 runs (96 to 104 atoms): 1,507 to 2,347 s each on 16 vCPUs (AMD EPYC, Intel Xeon).", "r²SCAN+rVV10 force constants in VASP, 4 runs (96 to 104 atoms): 477 to 585 s each on 16 vCPUs (AMD EPYC).", "r²SCAN+rVV10 elastic constants in VASP, 6 runs (96 to 104 atoms): 597 to 1,127 s each on 16 vCPUs (AMD EPYC).", "HSE06 levels in VASP, 4 runs (96 to 104 atoms): 190 to 247 s each on 16 vCPUs (AMD EPYC).", "r²SCAN optical spectrum in VASP, 4 runs (96 to 104 atoms): 285 to 758 s each on 16 vCPUs (AMD EPYC, Intel Xeon)."]}